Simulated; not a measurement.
{"step": "iPr-amd* → CH3CH(CH3)NCCH3* + CH3CH(CH3)N*", "abbreviations": {"iPr-amd": "N,N'-diisopropylacetamidinate, C8H17N2"}, "face": "NiSi(111)", "about": "Part of a network of reactions for the thermal atomic layer deposition of NiSi on itself. The slab was cut from the crystal at rev-vdW-DF2's lattice (a = 5.156, b = 3.364, c = 5.600 Å), and is 8.2 Å thick, with its lowest 57% of atoms held and Ni and Si outermost. In rev-vdW-DF2 it had the lowest surface energy, by only 1 to 3%, of 39 endings of 9 low-index faces that aren't polar, each in its smallest cell, at chemical potentials midway between those of the film's equilibria with its two neighbouring solids. In rev-vdW-DF2's tests of this slab with Cl, CO and an adatom, a finer k-mesh than the energies' moved an energy of adsorption by up to 0.01 eV (0.8%), a wider cell (where the site was the same) by 0.009 eV (0.7%), and more held layers by 0.03 eV (2.3%), where the percentages are of those energies' mean size.", "method": "Plane-wave PAW DFT in our DFT code. rev-vdW-DF2 made the structures and vibrations, from starts that learned potentials proposed, and r²SCAN+rVV10, optB88-vdW and RPBE are single points on those structures. optB88-vdW is close kin to rev-vdW-DF2, so their agreement shows little, and RPBE has no dispersion, so it binds large fragments too weakly. A star marks what is adsorbed. Each fragment is alone in its cell on a clean face, where a film that grows is crowded and rough. Energies are electronic, with no zero-point energy unless they say so. The slab is Ni56Si64, with its lowest 68 atoms held, in a cell of 1.54 nm² by 25 Å, with a dipole correction. Its k-mesh is 2×2 shifted for structures and 3×3 shifted for energies, which are extrapolated from a Gaussian smearing of 0.2 eV. Each energy had a search for lower electronic states. rev-vdW-DF2's also tested for a magnet, and the other methods have spin only where it found one. Wavenumbers are with the slab held still, so by the reduced mass the stretch of a bond to one of its atoms is too low, by up to about half where that atom is much the lighter. Reactants and products are each at their lowest found, and apart, from runs that aren't among those timed here. Atoms count as bonded within 1.22 times the sum of their covalent radii plus 0.1 Å, and hollows of different stacking aren't told apart.", "search": "The learned potential PET-MAD began 18 scans and 40 guesses with the bonds half made, and refined the lowest, which it also tried at 24 other places. Another learned potential climbed from 32 copies of the lowest tops. DFT tried 3 of the lowest paths, and a lower one may exist. Moves between sites and conformers are taken to be faster than the step. One calculator jumped between all these structures, which is the likely cause of any warning on its trajectory's energy.", "known_errors": ["Against 15 barriers of small molecules on Ru, Rh, Ir and NiAl, derived from measurements (three are those of functionals that match molecular beams, one of them RPBE), the mean absolute error was 0.41 eV (46% of the mean size) in rev-vdW-DF2, 0.50 (55%) in r²SCAN+rVV10, 0.35 (39%) in optB88-vdW and 0.16 (18%) in RPBE. On average rev-vdW-DF2 put the 7 from the gas 0.56 eV (77%) too low, the 5 splittings on the surface 0.29 eV (31%) too low and the 3 recombinations 0.28 eV (22%) too high. In rev-vdW-DF2, 29 differences between them of over 0.2 eV (0.87 on average) were 58% off, and 86% had the right sign. So rev-vdW-DF2 missed our pass mark (0.2 eV and 25%, with differences under 50% off and 85% right in sign). RPBE met it. Trends between faces are barely tested. No measured case had a halogen, a precursor or a large ligand, or was on Mo or a silicide.", "A random 162 steps were searched again on PET-MAD alone, about three times as hard and from another seed. In rev-vdW-DF2 its top was over 0.1 eV lower (about 14% of a typical barrier) in 24, and that much higher in 11. Only 10 of the lower ones were converged saddles that lead to the products, and those were at most 0.5 eV lower.", "As a test of the program alone, VASP made r²SCAN+rVV10 single points on the same structures for 1099 steps of smaller fragments without spin. Its barriers differed from our DFT code's by a mean 0.004 eV (0.6% of their mean size), and by at most 0.03."], "outcome": "The top is a saddle that was converged on DFT's forces, with a negative curvature along its mode. DFT relaxations from its two sides gave the structures before and after it. Those could stop at 0.05 eV/Å, so either may be a shelf and no true minimum.", "top_above_the_reactants_eV": {"rev-vdW-DF2": 0.5, "r²SCAN+rVV10": 0.49, "optB88-vdW": 0.48, "RPBE": 0.52, "range": "0.04 eV, 8% of their mean size (0.02 eV without RPBE)"}, "reaction_energy_eV": {"rev-vdW-DF2": -0.68, "r²SCAN+rVV10": -0.75, "optB88-vdW": -0.7, "RPBE": -0.96, "range": "0.28 eV, 36% of their mean size (0.07 eV without RPBE)", "signs": "agree"}, "rates": {"about": "By transition-state theory, at kT/h over the highest in free energy of the top and the two sides, with no tunnelling, diffusion or count of equivalent paths. Where two fragments meet, a constant is per site, and is to be multiplied by both coverages. The adsorbate's atoms vibrate harmonically on a rigid slab, with imaginary modes and those under 50 cm⁻¹ raised to that, which understates the entropy of what is loosely bound.", "°C": [200, 300, 400], "forward": {"rev-vdW-DF2_zero_point_change_to_the_top_eV": -0.04, "rev-vdW-DF2_prefactor_over_the_top_at_300_°C_per_s": "8.4e+12", "log10_rate_constant_per_s": {"rev-vdW-DF2": [8.0, 8.9, 9.5], "r²SCAN+rVV10": [8.0, 8.9, 9.6], "optB88-vdW": [8.2, 9.0, 9.7], "RPBE": [7.8, 8.7, 9.4], "range": [0.4, 0.3, 0.3], "range_without_RPBE": [0.2, 0.1, 0.2]}}, "backward": {"rev-vdW-DF2_zero_point_change_to_the_top_eV": 0.0, "rev-vdW-DF2_prefactor_over_the_top_at_300_°C_per_s": "9.2e+11", "log10_rate_constant_per_s": {"rev-vdW-DF2": [-0.6, 1.6, 3.2], "r²SCAN+rVV10": [-1.3, 1.0, 2.7], "optB88-vdW": [-0.6, 1.6, 3.1], "RPBE": [-3.7, -1.0, 0.9], "range": [3.1, 2.6, 2.3], "range_without_RPBE": [0.7, 0.6, 0.5]}}}, "in_rev-vdW-DF2": {"apart": {"iPr-amd*": "C to 1 Si; N to 1 Si (×2)", "CH3CH(CH3)N*": "N to 2 Si", "CH3CH(CH3)NCCH3*": "C to 1 Si; N to 1 Si"}, "along_the_path": {"before": {"eV_against_the_top_on_the_structures_mesh": -0.5, "parting_C5–N6_Å": 1.48, "bonded": "C to 1 Si; N to 1 Si (×2)"}, "top": {"eV_against_the_top_on_the_structures_mesh": 0.0, "parting_C5–N6_Å": 1.89, "bonded": "C to 1 Si; N to 2 Si; N to 1 Si"}, "after": {"eV_against_the_top_on_the_structures_mesh": -0.37, "parting_C5–N6_Å": 2.64, "bonded": "C to 1 Si; N to 2 Si; N to 1 Si"}}, "at_the_top": {"bonds_to_the_slab_Å": {"C5–Si(s)": [1.92], "N6–Si(s)": [1.8, 2.0], "N17–Si(s)": [1.78]}, "own_bonds_Å": {"C1–C5": 1.51, "N6–C7": 1.49, "C7–C9": 1.53, "C7–C13": 1.53, "C5–N17": 1.37, "N17–C18": 1.49, "C18–C20": 1.53, "C18–C24": 1.53}, "bader_charge_e": -2.13, "bader_charges_e": {"C1": 0.03, "C5": 0.02, "N6": -1.5, "C7": 0.32, "C9": 0.01, "C13": 0.02, "N17": -1.43, "C18": 0.34, "C20": 0.01, "C24": 0.02}, "work_function_eV": {"clean": 4.92, "with_it": 4.07}, "largest_move_of_a_slab_atom_Å": 0.32, "wavenumbers_cm-1": "246i 50 66 79 91 109 124 180 191 202 215 240 244 250 270 275 319 332 357 361 410 420 465 491 544 616 676 823 848 896 898 899 917 920 935 971 1004 1079 1086 1109 1112 1135 1147 1169 1269 1282 1292 1323 1334 1345 1346 1353 1365 1366 1414 1418 1427 1428 1432 1435 1441 1445 1449 1460 2830 2929 2932 2932 2936 2938 2968 2994 2995 2999 3001 3004 3005 3006 3012 3030 3041", "structure_Å": "C1 0.00 0.00 2.73; H2 -0.88 0.64 2.55; H3 -0.12 -0.51 3.69; H4 0.87 0.67 2.80; C5 0.26 -0.91 1.55; N6 -1.34 -1.85 1.14; C7 -2.40 -2.12 2.15; H8 -3.24 -2.58 1.58; C9 -2.98 -0.91 2.88; H10 -3.98 -1.18 3.26; H11 -2.37 -0.61 3.74; H12 -3.11 -0.05 2.21; C13 -1.89 -3.19 3.13; H14 -2.70 -3.47 3.83; H15 -1.05 -2.80 3.72; H16 -1.56 -4.09 2.60; N17 1.37 -1.70 1.58; C18 1.97 -2.16 2.87; H19 1.23 -1.93 3.65; C20 2.17 -3.68 2.89; H21 2.99 -3.99 2.22; H22 2.44 -4.00 3.91; H23 1.26 -4.21 2.59; C24 3.27 -1.42 3.17; H25 3.65 -1.71 4.16; H26 4.03 -1.66 2.42; H27 3.11 -0.33 3.16; Si(s) -0.68 -0.38 -0.04; Si(s) -1.17 -3.03 -0.21; Si(s) 1.95 -2.16 -0.04"}}, "notes": ["Whatever has over nine atoms other than H is in a wider cell than the rest. Each energy is taken against its own cell's clean slab."], "run_times": ["a search for a fragment's poses with the learned potential PET-MAD (147 atoms): 1,222 s on 16 vCPUs (AMD EPYC).", "a search for a step's saddles with the learned potential PET-MAD (147 atoms): 1,138 s on 16 vCPUs (Intel Xeon).", "rev-vdW-DF2 search for a saddle and its ends in our DFT code, with the learned potential PET-MAD choosing the steps (147 atoms): 2,582 s on 16 vCPUs (Intel Xeon).", "rev-vdW-DF2 relaxation of a slab in our DFT code (120 atoms): 55 s on 16 vCPUs (AMD EPYC).", "rev-vdW-DF2 single point on a slab in our DFT code, with a search for lower electronic states, 3 runs (120 to 147 atoms): 33 to 584 s each on 16 vCPUs (AMD EPYC).", "r²SCAN+rVV10 single point on a slab in our DFT code, with a search for lower electronic states, 2 runs (120 to 147 atoms): 370 to 534 s each on 16 vCPUs (AMD EPYC, Intel Xeon).", "optB88-vdW single point on a slab in our DFT code, with a search for lower electronic states, 2 runs (120 to 147 atoms): 61 to 115 s each on 16 vCPUs (AMD EPYC).", "RPBE single point on a slab in our DFT code, with a search for lower electronic states, 2 runs (120 to 147 atoms): 73 to 296 s each on 16 vCPUs (AMD EPYC, Intel Xeon).", "searches for saddles and their ends with a learned potential, and not DFT (147 atoms): 31 s on one shared H100.", "rev-vdW-DF2 force constants of an adsorbate by finite differences in our DFT code, 5 runs (147 atoms): 903 to 1,536 s each on 16 vCPUs (AMD EPYC, Intel Xeon)."]}